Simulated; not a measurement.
{"formula": "MnRh2Cu", "space_group": "P4/mmm", "property": "orbital make-up of the electronic states", "method": {"name": "r²SCAN, with Löwdin's projections of the states", "program": "our DFT code", "known_error": "In our tests on 61 crystals, our DFT code and VASP agreed within 0.05 eV on a centre and 1 point on a share nine times in ten, but another choice of orbitals often changes a share by 10 to 60% of itself, and typically moves a centre by 0.1 eV, or by 0.3 for an early metal's d and 0.7 for a metal's p."}, "notes": ["Our DFT code projects the states on free atoms' orbitals, made orthogonal by Löwdin's method, and our own script averages over energy, so counts and shares are approximate.", "A shell's centre is the mean energy of the middle 80% of its filled states, over all its element's atoms, and its marks are the means around their 10% and 90% points. Its count includes its share of the bonds, so a formally empty shell has one too.", "Energies are from the Fermi level, and states are counted down to −12 eV. A shell may have gaps between its marks, so its centre is a mean and needn't be a level. Weight in a distant band can pull a mark far out, and the centre too.", "Densities of states are of both spins, and are converged to about 5%, except beside narrow peaks and in dips. Those at the Fermi level are averaged over about 0.1 eV, so beside a steep edge they take in its tail.", "The rest of the states lies in shells that aren't named, such as most elements' outer s, or in no orbital, as between the atoms. Most metals' empty p shells aren't projected on, so their neighbours' counts and shares take in part of that weight.", "The remaining notes are on the crystal's structure and ground state.", "r²SCAN can give a metal moments that are too large, or that the real one lacks, and can choose the wrong order."], "structure": {"cell": {"a": 3.849, "c": 3.553}, "sites": [["Mn", "1a", 0, 0, 0], ["Rh", "2e", 0, 0.5, 0.5], ["Cu", "1c", 0.5, 0.5, 0]], "relaxed_in": "r²SCAN", "starting_structure": "a calculated one from the Alexandria database"}, "values": {"filled_shells": {"Mn 3d": {"electrons_per_atom": 5.5, "centre_eV": -2.88, "lower_mark_eV": -4.8, "upper_mark_eV": -0.9}, "Rh 4d": {"electrons_per_atom": 8.4, "centre_eV": -2.63, "lower_mark_eV": -4.9, "upper_mark_eV": -0.6}, "Cu 3d": {"electrons_per_atom": 9.7, "centre_eV": -2.91, "lower_mark_eV": -4.4, "upper_mark_eV": -1.4}}, "states_at_the_fermi_level_per_eV_per_atom": 1.06, "mean_states_per_eV_per_atom_in_ranges_from_the_fermi_level": {"−1.5 to 0 eV": 1.31, "−0.3 to 0 eV": 0.98, "0 to 0.3 eV": 1.1, "0 to 1.5 eV": 0.49}, "shares_at_the_fermi_level_percent": {"Rh 4d": 65, "Mn 3d": 13, "Cu 3d": 10, "the rest": 12}, "states_at_the_fermi_level_per_eV_per_atom_of_its_element": {"Mn 3d": 0.56, "Rh 4d": 1.38, "Cu 3d": 0.41}}, "ground_state": {"method": "r²SCAN", "program": "our DFT code", "energy_above_hull_meV_per_atom": 70, "magnetic_order": "ferromagnetic"}, "notes_on_the_results": {"notes": ["Within 1.5 eV of the Fermi level the density of states, per eV and atom and averaged over about 0.1 eV, is highest (1.73) at −1.20 eV. Within 1.5 eV of the Fermi level it is lowest (0.22) at +1.05 eV.", "The remaining notes are on the crystal's structure and ground state.", "Another structure of this formula, one built by analogy with a form of VRh₂Cu, in space group Fm-3m, lies 7 meV per atom below the crystal."]}, "run_times": {"this_property": ["Our DFT code, r²SCAN single point with density of states (4 atoms, 810 k-points, 5,491-point k-mesh for the density of states, spin-polarised): 49 s on 4 vCPUs (Intel Xeon)."]}}